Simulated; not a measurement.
{"subject": "Diffusion of one O adatom on bare TiN(111), ending in Ti", "series": ["Adatoms on bare TiN(111), ending in Ti, in which the adatom changes", "O adatoms on bare faces of compounds and semiconductors, in which the substrate changes"], "substrate": "The cell has Ti₄₈N₃₆O₁₂ and one adatom, in 10.35 × 10.35 Å at 120°, and is 23.7 Å high. The slab was cut from the bulk crystal, with 7 atomic layers, of which 4 are Ti. The lowest 3 are held at the bulk's places. A held layer of O covers its back. Its lattice constants are r²SCAN+rVV10's. This slab's lowest state is magnetic in r²SCAN+rVV10, and more weakly so in RPBE, which wasn't checked against a measurement. In rev-vdW-DF2 the slab's moments of over 0.3 μB are all parallel. The clean slab was relaxed in each semilocal method, also from one random shake, which found nothing lower by over 0.02 eV.", "method": {"rev-vdW-DF2": "Plane-wave PAW in the DFT code, with a cutoff of 510 eV (the middle of a smooth one), 3 × 3 k-points centred on Γ, Gaussian smearing of 0.15 eV extrapolated to zero, and a dipole correction. Spin is collinear, with a free moment. Each site and saddle is converged to 0.03 eV/Å on DFT's own forces, and each saddle's DFT curvature along its path is negative or nearly zero, unless a doubt says otherwise. Forces had an SCF tolerance of 1e-6 eV an atom, which is looser than the default. Each energy had the default, and the program's search for lower electronic states. In a magnetic slab that search keeps the order of the slab's moments.", "r²SCAN+rVV10": "Converged in the same way in the same cell, with a cutoff of 570 eV. Its points began at rev-vdW-DF2's, and it had no search of its own for other sites or paths.", "RPBE": "Converged in the same way in the same cell, with a cutoff of 510 eV. Its points began at rev-vdW-DF2's, and it had no search of its own for other sites or paths.", "search": "The learned potential PET-MAD-S v1.6.0, corrected to this case's 12 rev-vdW-DF2 points, proposed the structures. From 6 unlike places it found 2 sites and traced 2 paths between sites. Exchange with the surface's atoms isn't covered. Every energy here is DFT's, but which sites a saddle joins, and the stability of each point in other directions, rest on that corrected potential.", "left_out": "The energies have no zero-point or thermal part, and no spin–orbit coupling. The cell is neutral, and the surface has no defects but those named."}, "known_errors": ["Against 87 measured barriers on flat faces, mostly of metals, r²SCAN+rVV10's median error is 26% (0.08 eV), more often too high than too low, which misses our mark of 20%. Between cases that share an adatom or a substrate and differ by over 0.1 eV, it has the right order in 169 of 186 pairs, with a mean error of 47% of the mean difference. The measurements have errors too, and those of different laboratories sometimes differ severalfold. Only 9 of them aren't on metals (Ge(001), Si(001), TiO2(110), graphene), and there the median error is 31% (0.09 eV), or 26% in PBEsol.", "Against 26 measured adsorption energies of metal atoms, nearly all on metals, r²SCAN+rVV10's median error is 26% (0.53 eV; always guessing the measured median gives 15%), and it binds too strongly in 21. That misses our mark of 10%.", "A harder search from other starts, begun on another potential, was made for 19 random cases of this sort (4 slower ones, on the less symmetric faces above all, had not ended, and may do worse). It changed 1 of 18 barriers by over 0.03 eV (+0.12 eV), and 3 more had a value in only one of the searches. Rearranged structures are only met by chance, and it met one over 0.1 eV below the usual search's lowest in 4 of those cases. In one its lowest site was 0.1 eV (3%) lower.", "Thicker or wider slabs of this sort weren't tried with an adatom."], "meanings": "An adsorption energy is from the clean slab and the free atom, and is negative where the atom binds. A barrier for hopping is the highest saddle on the lowest route that was found from the adatom's lowest site to a copy of it, less that site's energy. A structure counts as rearranged, and not as a site, if an atom of the slab has left its place, or if the adatom lies over 2 Å below where it would touch the slab from above (by covalent radii).", "doubts": ["Some of these results are doubtful; see the notes after them."], "energies_eV": {"barrier for hopping, in the easiest direction": {"rev-vdW-DF2": 0.518, "r²SCAN+rVV10": 0.601, "RPBE": 0.429}, "adsorption energy": {"rev-vdW-DF2": -8.754, "r²SCAN+rVV10": -8.607, "RPBE": -7.982}}, "agreement_between_methods": ["The barrier for hopping spans 0.172 eV among these 3 methods, or 33% of their mean size.", "The adsorption energy spans 0.772 eV among these 3 methods, or 9% of their mean size.", "They agree on the sign of each energy that more than one of them gives."], "rates_per_second": {"about": "At 25, 100, 250 and 400 °C, for crossing one copy of that saddle from the site that its barrier counts from, by transition-state theory with no tunnelling or recrossing. Every method takes rev-vdW-DF2's prefactors, which treat the adatom alone, on a held slab, as a quantum harmonic oscillator. The prefactors haven't been checked against measurements, and an error of 0.1 eV in a barrier changes a rate 49-fold at 25 °C and 5.6-fold at 400 °C.", "hopping, in the easiest direction": {"prefactor": "6.1e12, 6.2e12, 6.2e12, 6.3e12 (from vibrations of 9.6, 9.6 and 14.9 THz at the site, and 13.1 and 16.6 THz across the saddle)", "rev-vdW-DF2": "1.1e4, 6.2e5, 6.4e7, 8.3e8", "r²SCAN+rVV10": "4.2e2, 4.7e4, 1.0e7, 2.0e8", "RPBE": "3.4e5, 9.9e6, 4.6e8, 3.8e9", "fastest_over_slowest": "8.1e2, 2.1e2, 45, 19"}}, "routes_in_rev-vdW-DF2": {"barrier for hopping, in the easiest direction": "Routes of this height span the whole plane. On the corrected potential one of them has 2 moves, of 1.7 and 1.7 Å, and advances by (2.6, 1.5) Å."}, "sites_and_saddles_in_rev-vdW-DF2": {"lowest site": {"nearest_neighbours_A": "3 Ti at 1.97", "height_over_the_clean_slab's_outermost_atom_A": 1.15, "most_displaced_atom_of_the_slab": "Ti, by 0.10 Å", "adatom's_Bader_charge_e": -1.24, "adatom's_Hirshfeld_moment_muB_along_the_top_layer's": 0.01, "change_in_the_work_function_eV": 0.02, "atoms_around_the_adatom_A": "O 0.00 0.00 0.00; Ti 0.82 1.43 -1.08; Ti 0.82 -1.43 -1.08; Ti -1.65 0.00 -1.08; N 1.73 0.00 -2.27; N -0.87 1.50 -2.27; N -0.87 -1.50 -2.27; Ti 0.00 0.00 -3.49; Ti 3.47 0.00 -1.18; Ti -1.74 -3.01 -1.18; Ti -1.74 3.01 -1.18; N 1.73 2.99 -2.26; N 1.73 -2.99 -2.26; N -3.45 0.00 -2.26"}, "saddle of the hop": {"energy_over_the_lowest_site_eV": 0.518, "nearest_neighbours_A": "2 Ti at 1.89", "height_over_the_clean_slab's_outermost_atom_A": 1.28, "most_displaced_atom_of_the_slab": "Ti, by 0.09 Å", "adatom's_Bader_charge_e": -1.18, "adatom's_Hirshfeld_moment_muB_along_the_top_layer's": 0.0, "change_in_the_work_function_eV": 0.09, "adatom's_rough_share_of_the_motion_along_the_path": 0.93, "atoms_around_the_adatom_A": "O 0.00 0.00 0.00; Ti -0.14 1.44 -1.21; Ti -0.14 -1.44 -1.21; N 0.71 0.00 -2.47; Ti 2.38 0.00 -1.26; Ti -2.76 0.00 -1.28; N -1.88 -1.49 -2.37; N -1.88 1.49 -2.37; Ti -1.03 0.00 -3.62; N 0.71 -3.00 -2.40; N 0.71 3.00 -2.40; Ti 2.41 -2.98 -1.29; Ti 2.41 2.99 -1.29"}, "other site 1": {"energy_over_the_lowest_site_eV": 0.384, "nearest_neighbours_A": "3 Ti at 1.98", "height_over_the_clean_slab's_outermost_atom_A": 1.2, "most_displaced_atom_of_the_slab": "N, by 0.14 Å", "adatom's_Bader_charge_e": -1.21, "adatom's_Hirshfeld_moment_muB_along_the_top_layer's": 0.02, "change_in_the_work_function_eV": 0.05, "atoms_around_the_adatom_A": "O 0.00 0.00 0.00; Ti -0.81 1.41 -1.13; Ti 1.63 0.00 -1.13; Ti -0.81 -1.41 -1.14; N 0.00 0.00 -2.45; Ti 1.73 3.00 -1.23; Ti -3.46 0.00 -1.23; Ti 1.73 -3.00 -1.23; N 2.58 1.49 -2.31; N 0.00 2.98 -2.31; N -2.58 1.48 -2.31; N 2.58 -1.49 -2.31; N -2.58 -1.49 -2.31; N 0.00 -2.98 -2.31; Ti 0.87 1.51 -3.56; Ti -1.75 0.00 -3.56; Ti 0.87 -1.52 -3.56"}}, "clean_surface": {"work_function_eV": {"rev-vdW-DF2": 4.71, "r²SCAN+rVV10": 4.57, "RPBE": 4.34}, "top_layer's_d_band_centre_from_the_Fermi_level_eV": {"rev-vdW-DF2": {"Ti": 1.06}}, "largest_Hirshfeld_moment_of_an_atom_muB": {"rev-vdW-DF2": 0.62, "r²SCAN+rVV10": 0.79, "RPBE": 0.7}}, "free_atom": {"moment_muB": {"rev-vdW-DF2": 2.0, "r²SCAN+rVV10": 2.0, "RPBE": 2.0}}, "notes_on_the_results": {"doubts": ["For the lowest site, saddle of the hop and other site 1, the program warned in rev-vdW-DF2 that it couldn't confirm the electronic state as the lowest.", "For the lowest site and saddle of the hop, the program warned in r²SCAN+rVV10 that it couldn't confirm the electronic state as the lowest.", "For the lowest site and saddle of the hop, the program warned in RPBE that it couldn't confirm the electronic state as the lowest."]}, "run_times": ["r²SCAN+rVV10 relaxation of a clean slab (96 atoms): 1,383 s on 16 vCPUs (AMD EPYC).", "rev-vdW-DF2 relaxation of a clean slab, 2 runs (96 atoms): 55 to 459 s each on 16 vCPUs (AMD EPYC).", "search for sites and paths on the learned potential PET-MAD-S v1.6.0 (97 atoms): 154 s on 8 vCPUs (AMD EPYC).", "rev-vdW-DF2 single points that steer the search in the DFT code, 2 runs (97 atoms): 271 to 614 s each on 16 vCPUs (Intel Xeon, Intel Xeon Platinum 8488C).", "search for sites and paths on the learned potential PET-MAD-S v1.6.0, corrected to the DFT points so far, 2 runs (97 atoms): 103 to 166 s each on 8 vCPUs (AMD EPYC).", "rev-vdW-DF2 points that settle a minimum, and its search for lower states, in the DFT code, 2 runs (97 atoms): 1,269 to 1,293 s each on 16 vCPUs (Intel Xeon 6975P-C).", "rev-vdW-DF2 points that settle a saddle, and its search for lower states, in the DFT code (97 atoms): 1,414 s on 16 vCPUs (AMD EPYC).", "rev-vdW-DF2 single point of a clean slab, with the search for lower states, in the DFT code (96 atoms): 538 s on 16 vCPUs (AMD EPYC).", "rev-vdW-DF2 states of a free atom in the DFT code (1 atoms): 38 s on 8 vCPUs (AMD EPYC).", "rev-vdW-DF2 single points for the adatom's vibrations in the DFT code, 2 runs (97 atoms): 465 to 569 s each on 16 vCPUs (AMD EPYC, Intel Xeon).", "r²SCAN+rVV10 single point of a clean slab, with the search for lower states, in the DFT code (96 atoms): 1,180 s on 16 vCPUs (AMD EPYC).", "r²SCAN+rVV10 states of a free atom in the DFT code (1 atoms): 51 s on 8 vCPUs (AMD EPYC).", "r²SCAN+rVV10 points that settle a minimum, and its search for lower states, in the DFT code (97 atoms): 2,118 s on 32 vCPUs (Intel Xeon).", "r²SCAN+rVV10 points that settle a saddle, and its search for lower states, in the DFT code (97 atoms): 1,970 s on 32 vCPUs (Intel Xeon).", "RPBE relaxation of a clean slab, 2 runs (96 atoms): 45 to 466 s each on 16 vCPUs (AMD EPYC).", "RPBE single point of a clean slab, with the search for lower states, in the DFT code (96 atoms): 516 s on 16 vCPUs (AMD EPYC).", "RPBE states of a free atom in the DFT code (1 atoms): 16 s on 8 vCPUs (AMD EPYC).", "RPBE points that settle a minimum, and its search for lower states, in the DFT code (97 atoms): 1,928 s on 16 vCPUs (Intel Xeon Platinum 8488C).", "RPBE points that settle a saddle, and its search for lower states, in the DFT code (97 atoms): 1,219 s on 16 vCPUs (Intel Xeon 6975P-C)."]}